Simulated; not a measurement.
{"formula": "Cs5SiAs3", "space_group": "Pnma", "property": "band gap", "method": {"name": "HSE06, without phonons or spin–orbit coupling, but for the values that name the coupling", "program": "dft", "known_error": "In our tests on 150 semiconductors to which it gave 1 to 4 eV, HSE06 missed the measured gap by 0.3 eV on average, and was up to about 1 eV too narrow in ionic ones."}, "notes": ["HSE06's band edges were sought on its k-mesh, at points where the ground state's bands lie at or near their edges, and where its own levels pointed to a narrower gap. So a place that symmetry doesn't fix is usually taken from those bands, and is only rough.", "Coordinates of k are in the reciprocal axes of the conventional cell."], "structure": {"cell": {"a": 14.36, "b": 6.036, "c": 15.711}, "sites": [["Cs", "4c", 0.0502, 0.25, 0.1586], ["Cs", "4c", 0.0643, 0.25, 0.455], ["Cs", "4c", 0.1231, 0.25, 0.6883], ["Cs", "4c", 0.2788, 0.25, 0.2986], ["Cs", "4c", 0.3554, 0.25, 0.5513], ["Si", "4c", 0.261, 0.25, 0.9353], ["As", "4c", 0.103, 0.25, 0.915], ["As", "4c", 0.3084, 0.25, 0.0742], ["As", "4c", 0.3665, 0.25, 0.8248]], "relaxed_in": "r²SCAN+rVV10", "starting_structure": "a measured one from the Crystallography Open Database"}, "values": {"band_gap_eV": 1.34, "gap_type": "indirect", "valence_top_at": "near k = (0, 0, 0.33)", "conduction_bottom_at": "near k = (0, 0.46, 0)", "least_direct_gap_eV": 1.53, "least_direct_gap_at": "Γ", "band_gap_with_spin_orbit_eV": 1.34}, "ground_state": {"method": "r²SCAN+rVV10", "program": "dft", "energy_above_hull_meV_per_atom": 0, "band_gap_eV": 0.96, "magnetic_order": "none"}, "notes_on_the_results": {"notes": ["Spin–orbit coupling doesn't change the gap in r²SCAN on this structure, and so is taken not to change HSE06's."]}, "run_times": {"this_property": ["HSE06 single point with band energies (36 atoms, 4 k-points, bands at 8 k-points): 64 s on 32 vCPUs (AMD EPYC).", "r²SCAN single point (36 atoms, 8 k-points): 30 s on 4 vCPUs (AMD EPYC).", "r²SCAN single point (36 atoms, 36 k-points): 22 s on 16 vCPUs (AMD EPYC).", "r²SCAN single point with band energies, 3 runs (36 atoms, 8 k-points): from 17 s (bands at 25 k-points) to 30 s (bands at 21 k-points) on 16 vCPUs (AMD EPYC), summing to 75 s.", "r²SCAN+SOC single point with band energies (36 atoms, 8 k-points, with a search for the band edges over many further k-points): 85 s on 16 vCPUs (AMD EPYC).", "Together these used 85 vCPU-minutes.", "Of these, the runs added for a study of the band edges with spin–orbit coupling (methods run: r²SCAN, r²SCAN+SOC) used 51 vCPU-minutes.", "A calculation may also rest on runs that weren't added for it."]}}